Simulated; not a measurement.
{"formula": "SmPdSb2", "space_group": "P4/nmm", "property": "electric field gradients and quadrupole couplings", "method": {"name": "r²SCAN", "program": "our DFT code", "known_error": "In our tests on 74 crystals, 83 quadrupole couplings of various elements lay typically 10% from the measured ones, and within 25% four times in five, though small ones can be far off."}, "notes": ["The gradients are for atoms at rest. Vzz is the tensor's principal value of largest size. A coupling is the size of eQVzz/h, for the isotope's tabulated quadrupole moment Q (Stone, IAEA, INDC(NDS)-0833, 2021). A site's number counts its element's sites in the structure's order.", "Spin–orbit coupling is left out, which can move the gradients at and beside Sb. In our tests it moved some heavy elements' by next to nothing, and Bi's in Bi₂Se₃ by over half.", "The gradient at Pd is what is left of large parts that cancel. In our repeats of gradients over 0.3 × 10²¹ V/m² that passed our other checks, our DFT code's and VASP's sizes differed by over a quarter at 3 of 36 sites of Pd and 12 of 55 of Pt.", "In our tests on five metals of lanthanides with 4f in the core, each relaxed in both codes, our DFT code's and VASP's gradients at atoms other than the lanthanide and Pt differed by up to a quarter, and small ones and their asymmetries by more.", "Any hyperfine field from the 4f moments of Sm is left out.", "The remaining notes are on the crystal's structure and ground state.", "Sm is calculated as trivalent, with its 4f electrons held in the core, so their moment and levels are left out. Its PAW file is pslibrary's, regenerated with an added f projector that was set by agreement with VASP.", "The ground state's values with spin–orbit coupling are our DFT code's without it, plus the changes that VASP finds in r²SCAN, since our DFT code can't add it with our PAW files that hold 4f electrons in the core."], "caution": "Some of these results are doubtful; see the notes after them.", "values": {"sites": {"Sm": {"Vzz_1e21_V_per_m2": null}, "Pd": {"Vzz_1e21_V_per_m2": 3.08, "asymmetry": 0.0, "isotope": "105Pd", "quadrupole_coupling_size_MHz": 49.1, "highest_NQR_line_MHz": 14.7}, "Sb1": {"Vzz_1e21_V_per_m2": -34.0, "asymmetry": 0.0, "Vzz_axis": "along c", "isotope": "121Sb", "quadrupole_coupling_size_MHz": 447, "highest_NQR_line_MHz": 134}, "Sb2": {"Vzz_1e21_V_per_m2": 10.8, "asymmetry": 0.0, "Vzz_axis": "along c", "isotope": "121Sb", "quadrupole_coupling_size_MHz": 142, "highest_NQR_line_MHz": 42.6}}}, "structure": {"origin_choice": 2, "cell": {"a": 4.451, "c": 9.792}, "sites": [["Sm", "2c", 0.25, 0.25, 0.2491], ["Pd", "2a", 0.75, 0.25, 0], ["Sb", "2b", 0.75, 0.25, 0.5], ["Sb", "2c", 0.25, 0.25, 0.8458]], "relaxed_in": "r²SCAN", "starting_structure": "a calculated one from the Materials Project"}, "ground_state": {"method": "r²SCAN", "program": "our DFT code", "energy_above_hull_meV_per_atom": 37, "magnetic_order_without_4f_moments": "none"}, "notes_on_the_results": {"notes": ["In 10²¹ V/m², Vzz comes out as −2.99 (asymmetry 0.00) at Sm. That isn't given as a value, since the 4f electrons are frozen as a round shell, which leaves out their own gradient.", "By Löwdin's projections, Sb1's p orbital along the axis of Vzz holds 1.36 electrons, and the two across it 1.02 each on average; Sb2's p orbital along the axis of Vzz holds 1.14 electrons, and the two across it 1.23 each on average. These counts move charge from anions to cations, so they compare only between sites with like neighbours, and to about 0.03 electron. In our tests such counts followed large changes of a gradient, but not always those of about 10%.", "At Pd, a coarser mesh of k-points may change the gradient by up to a quarter, or by 0.04 × 10²¹ V/m² where it is small."]}, "run_times": {"this_property": ["Our DFT code, r²SCAN single point with electric field gradients (8 atoms, 1,944 k-points): 22 s on 16 vCPUs (AMD EPYC).", "Our DFT code, r²SCAN single point with electric field gradients (8 atoms, 968 k-points): 34 s on 4 vCPUs (AMD EPYC).", "Our DFT code, r²SCAN single point (8 atoms, 486 k-points): 33 s on 4 vCPUs (AMD EPYC).", "Together these used 10 vCPU-minutes."]}}